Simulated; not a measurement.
{"formula": "Eu2ZnGe2OS6", "space_group": "P-42_1m", "property": "relaxed structure and ground state", "method": {"name": "BLYP", "program": "dft", "in_general": "The crystal is relaxed with density functional theory in a plane-wave PAW code, using BLYP, a GGA functional, with spin. DFT starts from a learned potential's guess (PET-MAD or PET-OMat) where that lies near the starting structure, and from the starting structure too where the guess goes far. A few collinear magnetic orders are tried wherever a moment survives, and the relaxation keeps the starting symmetry unless such an order lowers it. All this is at 0 K, for perfectly ordered crystals, without zero-point energy, spin–orbit coupling, a Hubbard U or long-range dispersion forces.", "caveats": ["The ground state's runs didn't search the filling of the open d or f shell, so a state of lower energy, perhaps with a gap, may have been missed."]}, "notes": ["Eu's 4f electrons are in the valence. Functionals often place such levels poorly, and we haven't tested BLYP on them."], "structure": {"cell": {"a": 9.624, "c": 6.313}, "sites": [["Eu", "4e", 0.8416, 0.6584, -0.0017], ["Ge", "4e", 0.8733, 0.3733, 0.5742], ["Zn", "2b", 0.5, 0.5, 0.5], ["S", "8f", 0.6759, 0.437, 0.7465], ["S", "4e", 0.8672, 0.3672, 0.2232], ["O", "2c", 0, 0.5, 0.698]], "relaxed_in": "BLYP", "starting_structure": "a measured one from the Crystallography Open Database", "before_relaxation": {"space_group": "P-42_1m", "cell": {"a": 9.384, "c": 6.151}, "sites": [["Eu", "4e", 0.8422, 0.6578, 0.002], ["Ge", "4e", 0.8729, 0.3729, 0.5793], ["Zn", "2b", 0.5, 0.5, 0.5], ["S", "8f", 0.6759, 0.4372, 0.7482], ["S", "4e", 0.8651, 0.3651, 0.2311], ["O", "2c", 0, 0.5, 0.6976]]}}, "values": {"volume_Å3_per_atom": 24.37, "density_g_per_cm3": 4.11, "formation_energy_eV_per_atom": -1.27, "band_gap_eV": 0.0, "magnetic_order": "antiferromagnetic", "net_spin_moment_μB_per_formula_unit": 0.0, "largest_atomic_spin_moment_μB": 6.77}, "measured": ["The calculation began from the structure of COD 7249574 (Wang et al., CrystEngComm, 2024, doi:10.1039/D4CE01051E)."], "notes_on_the_results": {"notes": ["Relaxed Eu₂ZnGe₂OS₆: space group P-42_1m, 24 atoms in the primitive cell, 24.37 Å³ per atom, 4.11 g/cm³", "Neighbours: Eu has 1 O at 2.87 Å and 7 S at 3.10 to 3.17 Å. Ge has 1 O at 1.89 Å and 3 S (1 at 2.22 and 2 at 2.27 Å) [GeOS₃ tetrahedron, angles 100 to 118°]. Zn has 4 S at 2.38 Å [ZnS₄ tetrahedron, angles 98 to 115°]. S1 has 1 Ge at 2.27 Å, 1 Zn at 2.38 Å (Ge–S–Zn 111°) and 2 Eu at 3.10 and 3.13 Å. S2 has 1 Ge at 2.22 Å and 3 Eu (2 at 3.15 and 1 at 3.17 Å). O has 2 Ge at 1.89 Å (131° apart) and 2 Eu at 2.87 Å. The shortest Ge–Ge distance is 3.45 Å, Ge–Zn 3.82 Å and Eu–Ge 3.85 Å.", "Formation energy: −1.270 eV per atom, from bcc Eu (space group Im-3m, antiferromagnetic in BLYP), hcp Zn (space group P6_3/mmc), Ge (space group Fd-3m), O₂ molecules and orthorhombic S₈ (space group Fddd).", "Magnetism: undecided, since the lowest states are too close to rank with confidence. One has a net moment of 7.0 μB per formula unit, and the results here are for another, which is antiferromagnetic, with no net moment. Spins are opposed in all of the Eu–Eu pairs at 4.31 Å and in half at 5.13 Å. The moments within atomic spheres, whose radii are about 0.4 of each atom's shortest bond and so grow with it, are Eu ±6.77 μB.", "This is the lowest state found from 11 collinear starts. On the structure relaxed from parallel spins, rougher runs with fewer k-points give the states these energies in meV per Eu, by the share of Eu–Eu pairs that are opposed: this order (all at 4.31 Å, half at 5.13 Å, all at 6.31 Å and all at 7.25 Å), −2.5; none at 4.31 Å, none at 5.13 Å, all at 6.31 Å and none at 7.25 Å, −2.4; all at 4.31 Å, half at 5.13 Å, all at 6.31 Å and none at 7.25 Å, −2.2; none at 4.31 Å, all at 5.13 Å, all at 6.31 Å and none at 7.25 Å, −2.1; parallel, 0. With the full k-points, and relaxed only where that promised a gain, this state lies 2.4 meV per Eu below parallel spins. Relaxing this order promised next to no gain, so its structure is the one to which the parallel start relaxed. The list leaves out further states, from −2.1 up.", "Band gap (BLYP): none, or under 0.05 eV, as the valence and conduction bands touch or nearly do. They are at most 0.01 eV apart, and the search goes no further. The density of states at the Fermi level, averaged over about 0.1 eV, is 0.25 per eV per atom."]}, "run_times": {"this_calculation": ["The learned potential PET-OMat, first guess at the structure, which DFT may not use (24 atoms): 8 s on 4 vCPUs (Intel Xeon).", "BLYP single point, 4 runs (24 atoms, spin-polarised): from 45 s (16 k-points) to 74 s (72 k-points, light settings) on 4 vCPUs (Intel Xeon), summing to 4.2 min.", "BLYP single point, 13 runs (spin-polarised): from 20 s (24 atoms, 54 k-points, light settings) to 92 s (48 atoms, 72 k-points) on 16 vCPUs, summing to 8.1 min.", "BLYP relaxation (24 atoms, 72 k-points, spin-polarised, 8 steps): 53 s on 16 vCPUs (AMD EPYC).", "BLYP single point with band energies (48 atoms, 72 k-points, bands at 70 k-points, spin-polarised): 3.7 min on 16 vCPUs (AMD EPYC).", "Together these used 3.7 vCPU-hours."]}}